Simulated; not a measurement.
{"formula": "Nd2NCl3", "space_group": "Pbcn", "property": "surface energy and band edges", "of": {"face": "(0 1 0)", "termination": "0.5 Cl (out of NCl), with Nd at 2.24 Å, Cl at 2.48 Å, NCl0.5 (out of NCl) at 3.45 Å and Cl at 4.43 Å beneath it as cut"}, "method": {"name": "r²SCAN on a slab, with HSE06 for the band edges that are marked so", "program": "our DFT code", "known_error": "In our tests on ten faces, ionisation energies were on average 0.4 eV off in HSE06 and 0.8 in r²SCAN, and up to 1.1 and 1.7 too low (MgO), and seven faces' affinities 0.3 and 0.4 eV off on average, and up to 0.9 and 1.2; the surface energy is untested."}, "notes": ["The band edges are the crystal's own, and leave out the face's states in the gap.", "The cut isn't flat, but goes round some atoms.", "The cut breaks 14.2 Nd–Cl (2.94 to 3.01 Å) bonds per nm², for the two new faces together.", "The band edges leave out the 4f levels of Nd, which may really lie in the gap and set the ionisation energy or the affinity.", "The slab is bare and stoichiometric. A learned potential (PET-OMat) chose its cut and starting positions, from which r²SCAN relaxed it, with its middle held. A reconstruction may have been missed.", "The remaining notes are on the crystal's structure and ground state.", "Nd is calculated as trivalent, with its 4f electrons held in the core, so their moment and levels are left out. Its PAW file is pslibrary's, regenerated with an added f projector that was set by agreement with VASP.", "The gap in r²SCAN is usually too narrow, but the 4f levels that are left out, above all Pr's and Tb's, can really lie inside a wide gap, and make the real one narrower still."], "caution": "The crystal's structure or ground state is in some doubt; see the notes after the results.", "structure": {"cell": {"a": 13.475, "b": 6.88, "c": 6.273}, "sites": [["Nd", "8d", 0.0921, 0.1759, 0.0058], ["N", "4c", 0, 0.9925, 0.25], ["Cl", "4c", 0, 0.5017, 0.25], ["Cl", "8d", 0.2173, 0.1418, 0.3991]], "relaxed_in": "r²SCAN", "starting_structure": "a calculated one from the Materials Project", "slab": {"atoms": 72, "thickness_A": 20.6, "surface_cell": {"a": 6.27, "b": 13.48, "gamma": 90.0}}}, "values": {"surface_energy_J_per_m2": 0.43, "ionisation_energy_eV": 6.17, "electron_affinity_eV": 2.41, "ionisation_energy_hse06_eV": 6.64, "electron_affinity_hse06_eV": 2.19, "gap_at_face_eV": 3.5, "empty_surface_states_below_conduction_bottom_eV": 0.26, "tensile_surface_stress_averaged_over_directions_N_per_m": 0.2, "outer_atoms_move_out_from_slab_middle_A": {"Cl": -0.2}}, "ground_state": {"method": "r²SCAN", "program": "our DFT code", "energy_above_hull_meV_per_atom": 0, "magnetic_order_without_4f_moments": "none"}, "notes_on_the_results": {"notes": ["The remaining notes are on the crystal's structure and ground state.", "Learned potentials relaxed some other structures of this formula and put them higher, and DFT didn't calculate them, so one may still be lower."]}, "run_times": {"this_property": ["The learned potential PET-OMat, first guess at the structure, which DFT may not use (24 atoms): 11 s on 4 vCPUs (AMD EPYC).", "The learned potential PET-OMat, screening and relaxations of candidate slabs, 3 runs (at most 128 atoms): from 1.8 min (1 face) to 8.4 min (14 faces) on 16 vCPUs, summing to 12 min.", "Our DFT code, r²SCAN relaxation in a fixed cell, 8 runs (cell with vacuum): from 19 s (24 atoms, 9 k-points, 5 steps) to 62 s (72 atoms, 6 k-points, 6 steps) on 16 vCPUs (AMD EPYC), summing to 5.4 min.", "Our DFT code, r²SCAN single point, 7 runs: from 23 s (24 atoms, 4 k-points, cell with vacuum) to 44 s (48 atoms, 2 k-points, cell with vacuum) on 4 vCPUs (AMD EPYC), summing to 3.9 min.", "Our DFT code, r²SCAN single point, 8 runs (cell with vacuum): from 8 s (48 atoms, 2 k-points) to 80 s (72 atoms, 8 k-points) on 16 vCPUs, summing to 5.0 min.", "Our DFT code, r²SCAN single point with band energies, 4 runs (cell with vacuum): from 43 s (48 atoms, 12 k-points, bands at 16 k-points) to 88 s (72 atoms, 8 k-points, bands at 17 k-points) on 16 vCPUs (AMD EPYC), summing to 4.4 min.", "Our DFT code, r²SCAN single point with band energies, 2 runs (24 atoms, bands at 1 k-point): 14 s (8 k-points) and 18 s (18 k-points) on 4 vCPUs (AMD EPYC).", "Our DFT code, HSE06 single point with band energies (24 atoms, 8 k-points, bands at 3 k-points): 2.2 min on 16 vCPUs (AMD EPYC).", "Our DFT code, HSE06 single point, 4 runs (cell with vacuum): from 2.3 min (24 atoms, 4 k-points) to 37 min (48 atoms, 2 k-points) on 16 vCPUs, summing to 72 min.", "Together these used 27 vCPU-hours.", "These runs were for 4 cuts of its faces together."]}}